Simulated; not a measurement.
{"film": "amorphous In–Ga oxide (In:Ga = 1:1)", "defect": "one added H", "method": "Plane-wave PAW DFT in VASP 6.6.1, with the potentials In_d, Ga_d_GW, Zn, O and H, at 450 eV, in a periodic amorphous cell of about 72 metal atoms, made self-consistent at the one k-point (¼, ¼, ¼). Each run begins with a rough one in PBEsol, which in a charged cell gives a BRMIX warning, as it starts from neutral atoms. Every run is a single point at a structure that r²SCAN relaxed in our DFT code, in a cell that a learned potential had quenched. A defect's structure is a minimum from a search about one site. It needn't be the lowest there, nor its charge the stable one. The cell has one defect for about 100 O, and a uniform background cancels any charge. Its O are matched to the perfect film's by the least movement, which also names any vacant site, and a distance from the defect is from the nearest of that site and its H. r²SCAN and LAK are meta-GGAs, and HSE06 is a screened hybrid. A shift is a core electron's binding energy, as XPS sees it, less its element's mean in the perfect cell. An initial-state shift has no hole, and is that of the depth of r²SCAN's 1s level, for the metals too. A shift with the hole comes from the cost in total energy of taking an electron from one atom's O 1s, In 3d, Ga 2p or Zn 2p shell and out of the cell, while the valence electrons relax, without spin, and the atoms and the other core electrons are held. That cost less the 1s level's depth is set against its mean over eight O, or two atoms of that metal, drawn at random from the perfect cell, and the difference is added to the initial-state shift. A defect's cell is aligned with the perfect one on the levels of the half of the atoms that lie furthest from the defect. The atoms described are any hydroxyl's O, the nearest metal to any H on metal and, where electrons are trapped, the nearby metal or pair of metals whose spheres gain most s electrons in r²SCAN. Beside an H, those must also match the metals that hold the electrons in our DFT code. If that leaves no O or no metal, the most changed one is added, which is that within 4 Å whose 1s level the defect moves most, up or down. In, Ga and Zn count as bonded to O within 2.65, 2.35 and 2.5 Å, and to H within 2.45, 2.2 and 2.25, and H to O within 1.3.", "film's_making": "The film is modelled by 8 cubic, periodic and stoichiometric cells of 180 atoms, with no surface and no hydrogen of their own. A learned potential cooled each from a melt, at 10 K/ps from 1,900 to 700 K, at no pressure. r²SCAN relaxed the cells to zero pressure, though a cube keeps a shear stress of about 1 GPa, and aged them: it put a vacancy (neutral, and +2) or a proton at each O, or a hydride beside each metal atom, relaxed, undid that and relaxed again, and kept any form that was over 0.04 eV lower with no O–O or metal–metal bond. A wider search can still find lower ones. A sputtered or ALD film isn't made so, and its structure may differ.", "known_errors": "An initial-state shift can have the wrong sign beside a defect: in our first 450 or so defects, r²SCAN's hole added 0.4 to 1.0 eV at a hydroxyl, and took 0.3 to 1.0 eV from a metal with trapped electrons, 0.2 ± 0.1 from a hydride's metal and 0.1 ± 0.2 from an O beside a vacancy. Beside a charged defect that was alone, with no free carriers, the shifts would be roughly 0.2 eV higher for each positive charge and lower for each negative one, which can be 100% of them, and that isn't added. The few drawn atoms leave the zero of the shifts with a hole unsure by about 0.04 eV, or 8% of a shift of 0.5 eV. In five defects' cells, a cutoff of 600 eV or four k-points moved r²SCAN's shifts by at most 0.01 eV, or 2% of their mean size. Between gases, such shifts were within about 5% of those of PySCF with all electrons, though each metal had only two or three gases. No larger cell was tried, and no second code has repeated a film.", "lab_check": "Against hydroxyls' measured O 1s shifts in eight crystalline hydroxides and oxyhydroxides, r²SCAN's were 14% (0.16 eV) off on average, mostly too small, which passes our bar of 25%. LAK's and HSE06's were 12% off. In amorphous InGaZnO₄, ZnGa₂O₄ and ZnAl₂O₄, seven separations of O 1s from a metal's line, less the same in that metal's own oxide, were 92% (0.23 eV) off in r²SCAN, which misses that bar, though the sources themselves scatter by 0.1 to 0.3 eV. The shifts of metal–metal bonds in GaSe and InSe had the right sign and were 33% too small, but are too few for a test. No shift at a vacancy or a hydride was checked.", "series": "XPS shifts: added H atoms in amorphous In–Ga oxide (In:Ga = 1:1)", "cell": {"name": "cell 8, site 88", "atoms_with_no_defect": "In36 Ga36 O108", "side_Å": 13.16, "film's_density_g/cm³": 6.02}, "charge": "−1", "hydrogen_is": "H on metal", "atoms_within_4_Å_of_the_defect_or_described_below,_by_their_numbers_in_this_cell,_xyz_in_Å": "H 180: 0.00 0.00 0.00; Ga 48: -0.91 -1.03 -0.95; In 22: 0.08 0.96 1.57; O 129: -1.16 0.38 -2.04; O 145: 1.44 -1.97 0.24; Ga 40: 2.57 -0.57 -0.36; O 120: 2.38 0.66 1.06; O 80: -2.00 -1.85 0.26; O 178: 1.89 -0.39 -2.03; O 179: 0.56 -0.60 2.82; O 88: -2.01 0.79 2.04; O 95: -0.58 2.81 0.87; In 5: 0.72 1.17 -2.77; O 100: 1.22 2.63 -1.33; O 147: -0.34 -2.50 -1.95; Ga 51: 1.51 -2.03 2.08; In 0: -2.60 2.43 0.58; Ga 71: 1.00 -3.37 -0.98; In 31: -3.50 -0.66 1.18; O 157: -3.74 0.91 -0.18; In 11: 2.86 2.60 0.09", "about_this_form": ["This form came from a search for H on metal, which usually isn't the lowest at this charge: in r²SCAN a hydroxyl beside a metal–metal bond is often lower.", "The film doesn't go back once this defect is undone, so its changes include a lasting rearrangement."], "atoms": [{"line": "O 1s of atom 120", "is": "the most changed O within 4 Å", "neighbours_(and_how_many_O_each_metal_has)": "Ga at 1.89 Å (4 O), Ga at 2.15 Å (5 O), In at 2.22 Å (5 O), In at 2.38 Å (4 O)", "from_the_defect_Å": 2.68, "in_the_perfect_film": "Ga at 1.84 Å (4 O), In at 2.11 Å (5 O), In at 2.12 Å (5 O)", "moved_from_there_Å": 0.4, "initial-state_shift_in_r²SCAN_eV": 0.75, "of_which_the_change_from_the_perfect_film_eV": 0.76, "shift_with_the_hole_eV": {"r²SCAN": 0.51, "LAK": 0.52, "HSE06": 0.52}}, {"line": "Ga 2p of atom 48", "is": "the nearest metal to an H on metal", "neighbours": "O at 1.81, 1.82 and 1.87 Å; H at 1.67 Å; nearest metal Ga at 3.01 Å", "from_the_defect_Å": 1.67, "in_the_perfect_film": "O at 1.81, 1.85, 1.86 and 1.87 Å; nearest metal In at 2.95 Å", "moved_from_there_Å": 0.47, "initial-state_shift_in_r²SCAN_eV": 0.14, "of_which_the_change_from_the_perfect_film_eV": 0.57, "shift_with_the_hole_eV": {"r²SCAN": -0.03, "LAK": -0.05, "HSE06": -0.02}}], "other_atoms_within_4_Å": {"columns": "the atom (and its neighbours), its distance from the defect in Å, its initial-state shift in r²SCAN, and the change in that from the perfect film, in eV", "rows": ["In 22 (4 O and 1 H, was 5 O) 1.84 0.76 0.69", "O 129 (In2Ga) 2.38 -0.36 -0.20", "O 145 (Ga3) 2.45 0.41 0.02", "Ga 40 (4 O) 2.65 0.49 0.27", "O 80 (In2Ga) 2.74 -0.16 0.05", "O 178 (In2Ga) 2.80 -0.26 -0.09", "O 179 (In2Ga) 2.93 0.21 0.26", "O 88 (In3Ga) 2.98 -0.21 0.00", "O 95 (In2Ga) 3.00 0.18 0.52", "In 5 (6 O, was 5 O) 3.09 -0.31 -0.28", "O 100 (In2Ga) 3.19 -0.18 0.10", "O 147 (InGa2) 3.19 0.17 0.36", "Ga 51 (4 O) 3.28 -0.28 0.06", "In 0 (5 O) 3.61 0.10 0.02", "Ga 71 (4 O) 3.64 0.24 0.14", "In 31 (6 O) 3.75 -0.34 0.06", "O 157 (In3) 3.85 -0.29 -0.01", "In 11 (5 O) 3.86 -0.16 0.25"]}, "initial-state_shifts_in_r²SCAN_of_the_cell's_108_O": {"mean_change_from_the_perfect_film_of_the_11_within_4_Å_eV": 0.16, "greatest_eV": {"here": 0.94, "at_the_same_sites_in_the_perfect_film": 0.9}, "number_over_+0.8_eV": {"here": 5, "at_the_same_sites_in_the_perfect_film": 3}}, "rough_addition_to_the_shifts_beside_the_defect_if_it_were_alone,_with_no_background_or_free_carriers,_as_a_point_charge_in_the_film's_calculated_static_permittivity_eV": -0.2, "mean_seconds_for_one_hole_on_16_vCPUs,_with_the_last_two_starting_from_r²SCAN's_orbitals": {"the start in PBEsol": 230, "r²SCAN": 394, "LAK": 542, "HSE06": 2350}, "run_times": ["r²SCAN ground state, with core levels and field gradients, in VASP, 2 runs (180 to 181 atoms): 702 to 932 s each on 16 vCPUs (AMD EPYC).", "single points with a core hole in r²SCAN, then LAK, then HSE06, in VASP, 2 runs (181 atoms): 2,609 to 4,425 s each on 16 vCPUs (Intel Xeon).", "LAK ground state, with core levels and field gradients, in VASP (181 atoms): 911 s on 16 vCPUs (AMD EPYC).", "HSE06 ground state, with core levels and field gradients, in VASP (181 atoms): 3,981 s on 16 vCPUs (Intel Xeon)."]}